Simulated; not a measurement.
{"formula": "NdPO4", "space_group": "P2_1/c", "property": "relaxed structure and ground state", "method": {"name": "r²SCAN+rVV10", "program": "our DFT code", "in_general": "The crystal is relaxed with density functional theory in our DFT code, a plane-wave PAW code, using r²SCAN+rVV10, with spin. That is r²SCAN, a meta-GGA functional, with the nonlocal rVV10 term for dispersion forces. DFT starts from a learned potential's guess (PET-MAD or PET-OMat) where that lies near the starting structure, and from the starting structure too where the guess goes far. A few collinear magnetic orders are tried wherever a moment survives, and the relaxation keeps the starting symmetry unless such an order lowers it. All this is at 0 K, for perfectly ordered crystals, without zero-point energy, spin–orbit coupling or a Hubbard U.", "caveats": ["Holding 4f in the core leaves false steps in formation energy. Beyond La's own error against measurement, our sesquioxides in plain r²SCAN are bound too weakly by 0.4 eV for each Pr, 0.25 for Nd and 0.1 for Sm, and too strongly by up to 0.1 for Tb to Er and 0.2 for Tm.", "The steps are smaller in alloys. The energy above competing phases mostly cancels these steps. A frozen 4f shell overstates the lanthanides' contraction. In our r²SCAN tests against measured cells, insulators' volumes were typically 2% too large with Pr or Nd and 1 to 2% too small with Dy to Tm, against 0.5% too large with Y, La or Lu.", "Our PAW files hold the 4f electrons of Nd in the core, as those of a trivalent ion, so its 4f moments and levels are left out unless a method treats that shell by name."]}, "notes": ["Nd is calculated as trivalent, with its 4f electrons held in the core, so their moment and levels are left out. Its PAW file is pslibrary's, regenerated by Quantum ESPRESSO 7.5's atomic code with an added f projector that was set by agreement with VASP.", "Holding 4f in the core leaves false steps in formation energy. Beyond La's own error against measurement, our sesquioxides in plain r²SCAN are bound too weakly by 0.4 eV for each Pr, 0.25 for Nd and 0.1 for Sm, and too strongly by up to 0.1 for Tb to Er and 0.2 for Tm. Gd's and Lu's, with 4f in the valence, are 0.15 and 0.2 too weak on that scale. The steps are smaller in alloys. The energy above competing phases mostly cancels these steps. A frozen 4f shell overstates the lanthanides' contraction. In our r²SCAN tests against measured cells, insulators' volumes were typically 2% too large with Pr or Nd and 1 to 2% too small with Dy to Tm, against 0.5% too large with Y, La or Lu."], "values": {"volume_Å3_per_atom": 12.13, "density_g_per_cm3": 5.46, "formation_energy_eV_per_atom": -3.316, "band_gap_eV": 6.37, "least_direct_gap_eV": 6.43, "magnetic_order_without_4f_moments": "none"}, "structure": {"cell": {"a": 6.394, "b": 6.956, "c": 8.133, "beta": 126.4}, "sites": [["Nd", "4e", 0.1801, 0.1579, 0.2809], ["P", "4e", 0.3111, 0.6629, 0.1971], ["O", "4e", 0.118, 0.6664, 0.6187], ["O", "4e", 0.1935, 0.505, 0.2516], ["O", "4e", 0.3348, 0.606, 0.0259], ["O", "4e", 0.4101, 0.213, 0.124]], "relaxed_in": "r²SCAN+rVV10", "starting_structure": "a measured one from the Crystallography Open Database", "before_relaxation": {"space_group": "P2_1/c", "cell": {"a": 6.405, "b": 6.95, "c": 8.123, "beta": 126.33}, "sites": [["Nd", "4e", 0.1823, 0.1581, 0.2818], ["P", "4e", 0.309, 0.6626, 0.1963], ["O", "4e", 0.1172, 0.6669, 0.6185], ["O", "4e", 0.1928, 0.5046, 0.2498], ["O", "4e", 0.3326, 0.604, 0.0253], ["O", "4e", 0.4122, 0.2153, 0.1249]]}}, "measured": ["Measured at an unlisted temperature: a = 6.405 Å, b = 6.950 Å, c = 8.123 Å and β = 126.33° (Ni et al., American Mineralogist 80, 21, 1995; COD 9001650). The relaxed volume is 0.1% smaller. In the measured cell, the relaxed fractional coordinates put every atom within 0.02 Å of its measured place."], "notes_on_the_results": {"notes": ["Relaxed NdPO₄: space group P2_1/c, 24 atoms in the primitive cell, 12.13 Å³ per atom, 5.46 g/cm³", "Neighbours: Nd has 9 O at 2.43 to 2.76 Å [1 more O at 3.16 Å]. P has 4 O (1 at 1.53, 2 at 1.54 and 1 at 1.55 Å). O1 has 1 P at 1.55 Å and 3 Nd (1 at 2.52, 1 at 2.62 and 1 at 2.76 Å). O2 has 1 P at 1.54 Å and 2 Nd at 2.43 and 2.48 Å. O3 has 1 P at 1.54 Å and 2 Nd at 2.45 and 2.54 Å. O4 has 1 P at 1.53 Å and 2 Nd at 2.43 and 2.48 Å.", "Formation energy: −3.316 eV per atom, from double hcp Nd (space group P6_3/mmc), black P (space group Cmce; measured enthalpies start from red P or else from white P, which lies higher) and O₂ molecules.", "Magnetism: no moments survive from a start with parallel spins. Nd's 4f moment is left out, since its 4f electrons are held in the core.", "Band gap (r²SCAN+rVV10): 6.37 eV, indirect, from the zone-boundary point k = (0.5, 0, 0) to Γ. The least direct gap is 6.43 eV, at Γ. Here k is in the reciprocal axes of the conventional cell."]}, "run_times": {"this_calculation": ["The learned potential PET-OMat, first guess at the structure, which DFT may not use (24 atoms): 10 s on 4 vCPUs (Intel Xeon).", "Our DFT code, r²SCAN+rVV10 single point, 2 runs (24 atoms): 8 s (144 k-points) and 50 s (36 k-points, spin-polarised) on 16 vCPUs (AMD EPYC).", "Our DFT code, r²SCAN+rVV10 relaxation (24 atoms, 36 k-points, 7 steps): 46 s on 16 vCPUs (Intel Xeon).", "Our DFT code, r²SCAN+rVV10 single point with band energies, 2 runs (24 atoms, 36 k-points): 6 s (bands at 10 k-points) and 28 s (bands at 98 k-points) on 16 vCPUs.", "Together these used 37 vCPU-minutes."]}}